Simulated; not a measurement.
{"formula": "Cu2Mg(PO4)2", "space_group": "P1", "property": "effective masses", "method": {"name": "r²SCAN without spin–orbit coupling or phonons, as the bare bands' conductivity masses, averaged over each edge's carriers at 300 K", "program": "The DFT code and BoltzTraP2 26.3.1", "known_error": "We have no test on magnets or on bands as narrow as its electrons' and holes', whose masses depend strongly on the functional, and whose real carriers often hop as small polarons."}, "notes": ["A carrier's mass is the harmonic mean over directions.", "The distance to the next band is the least at one k-point, among the states within 0.1 eV of the edge.", "The moments are held in their order, which a real crystal may have lost at 300 K. Another order, even of nearly the same energy, can halve or double a heavy mass.", "Values are capped at 50 mₑ. A heavier mass is only rough, and the interpolation's noise can make it far too light.", "The remaining notes are on the crystal's structure and ground state.", "r²SCAN can choose the wrong magnetic order, or give one to a crystal that really has none."], "caution": "Some of these results are doubtful; see the notes after them.", "structure": {"cell": {"a": 4.838, "b": 5.284, "c": 6.295, "alpha": 71.94, "beta": 87.13, "gamma": 68.82}, "sites": [["Cu", "1a", 0, 0, 0], ["Cu", "1a", 0.2766, 0.2213, 0.3136], ["Mg", "1a", 0.5619, 0.4709, 0.6246], ["P", "1a", 0.6386, 0.5678, 0.0946], ["P", "1a", 0.9191, 0.8675, 0.5409], ["O", "1a", 0.0443, -0.0048, 0.3145], ["O", "1a", 0.1273, 0.5664, 0.6561], ["O", "1a", 0.429, 0.8691, 0.9736], ["O", "1a", 0.5128, 0.4417, 0.3176], ["O", "1a", 0.6097, 0.8648, 0.4896], ["O", "1a", 0.6656, 0.3703, 0.9507], ["O", "1a", 0.8892, 0.0694, 0.6819], ["O", "1a", 0.9461, 0.5703, 0.1473]], "relaxed_in": "r²SCAN", "starting_structure": "a calculated one from the Materials Project"}, "values": {"electron_mass_mₑ": "over 50", "electron_masses_by_direction_mₑ": {"at 8° from [10−1]": 42, "at 11° from [1−11]": "over 50", "at 16° from b": "over 50"}, "electron_density_of_states_mass_mₑ": 25, "effective_density_of_conduction_states_at_300_K_per_cm3": 3.1e+21, "distance_to_the_next_conduction_band_of_its_spin_eV": 0.19, "hole_mass_mₑ": 4.8, "hole_masses_by_direction_mₑ": {"at 7° from the normal to the bc plane": 2.0, "at 6° from b": 7.6, "normal to the ab plane": "over 50"}, "hole_density_of_states_mass_mₑ": 8.0, "effective_density_of_valence_states_at_300_K_per_cm3": 5.7e+20, "distance_to_the_next_valence_band_of_its_spin_eV": 0.23}, "ground_state": {"method": "r²SCAN", "program": "dft", "energy_above_hull_meV_per_atom": 4, "magnetic_order": "antiferromagnetic"}, "notes_on_the_results": {"notes": ["Electrons: 42.2 mₑ at 8° from [10−1], 180 at 11° from [1−11] and 290 at 16° from b, with a harmonic mean of 92. Their density-of-states mass, with all bands and valleys, is 24.6 mₑ. At the edge's own wavevector, the next band of its spin lies 0.21 eV higher. Among the states within 0.1 eV of the edge, that vertical distance falls to about 0.19 eV.", "Holes: 2.05 mₑ at 7° from the normal to the bc plane, 7.62 at 6° from b and 270 normal to the ab plane, with a harmonic mean of 4.81. Their density-of-states mass, with all bands and valleys, is 7.99 mₑ. At the edge's own wavevector, the next band of its spin lies 0.37 eV lower. Among the states within 0.1 eV of the edge, that vertical distance falls to about 0.23 eV.", "HSE06 puts a band edge in another valley, so the masses may differ from these.", "The gap of these bands, 1.38 eV, is well under HSE06's, 3.95, but HSE06 can overstate the gaps of such compounds, so either may be the nearer.", "The magnetic cell is twice as large as the crystal's primitive cell. That folds the bands, so the next band can be the same one, brought from another wavevector.", "The remaining notes are on the crystal's structure and ground state.", "Learned potentials relaxed some other structures of this formula and put them higher, and DFT didn't calculate them, so one may still be lower.", "Without a U, the gap in r²SCAN of a compound with moments on an open d shell can be several times too narrow."]}, "run_times": {"this_property": ["r²SCAN single point with band energies, 5 runs (26 atoms, 168 k-points, spin-polarised): from 61 s (bands at 1 k-point) to 3.0 min (bands at 320 k-points) on 16 vCPUs (AMD EPYC), summing to 11 min.", "BoltzTraP2, band interpolation and Boltzmann transport (26 atoms, 10 bands, 365 irreducible k-points): 7 s on 4 vCPUs (AMD EPYC).", "Together these used 2.9 vCPU-hours."]}}